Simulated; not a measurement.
{"property": "adsorption energy", "adsorbate": "TiBr4", "adsorbate_name": "titanium tetrabromide", "adsorbate_formula": "Br4Ti", "surface": "TiN(111), with a full layer of NH in the places of the next N", "series": ["Adsorption of compounds of Ti on TiN(111), with a full layer of NH in the places of the next N, changing the ligands", "Adsorption of the compounds MBr4 on TiN(111), with a full layer of NH in the places of the next N, changing the central atom M"], "definition": "The energy of the slab with one adsorbate, less those of the relaxed clean slab and the free adsorbate, so that a negative one means binding. It has no zero-point, thermal or spin–orbit term.", "method": "Plane-wave PAW DFT, with a dipole correction and Gaussian smearing of 0.2 eV, extrapolated to none. r²SCAN+rVV10 relaxed the slabs at a cutoff of 570 eV with a shifted 2×2 mesh, and their energies are single points with a shifted 3×3 mesh. rev-vdW-DF2 and vdW-DF2 each relaxed the lowest structure and its references again, with no search of its own (so a looser form may be lower in it) and with the slab scaled to its own lattice, at 510 eV (570 for vdW-DF2). The free adsorbate is in a box, at Γ with 0.01 eV of smearing. The DFT code's cutoffs are the middle of a smooth edge, and its single points have its search for lower electronic states. Its runs with the adsorbate are spin-polarised, with a free moment.", "slab": "The slab was cut from the bulk crystal, with 7 atomic layers, of which 4 are Ti. The lowest 3 are held at the bulk's places. A held layer of O covers its back. Its cell has 48 Ti, 48 N, 12 H and 12 O, and one adsorbate on one side, which is 1.08 per nm².", "search": "The learned potential PET-MAD with D3 and another learned potential proposed poses from 208 starts and 48 further moves. DFT took a few steps in 10 trials, and went on to relax 5. The search was for the whole molecule, and didn't look for its reactions, whose products may lie much lower. Starts were put in contact, so a barrier may lie between the gas and a structure here.", "known_errors": "This sort of face wasn't checked against measurements. On others r²SCAN+rVV10 mostly bound small adsorbates too strongly, with mean errors of 23% for atoms, radicals and CO on bare metals, 31% for other molecules there and 41% on bare conducting compounds. Against the RPA on its own structures, on Cu, Ru, Mo and TiN, r²SCAN+rVV10 bound molecules more strongly by 0.42 eV on average (44%, in 38 cases), and atoms and radicals by 0.45 eV (12%, in 17). rev-vdW-DF2 did so by 21% and 13%. In 70 random cases, two searches that were at least as thorough as this one differed by over 0.05 eV in five (by up to 1.2 eV, or about 50%), and in a sixth only one of them found a minimum with the molecule whole. So a lower structure is missed in a few per cent or more. In 25 cases, 1.3 to 2 times the area moved the energy by 0.02 eV on average (1%), and 0.19 at most. On ten metallic faces two more held layers moved CO's and O's energies by 0.06 eV on average (2%), and by 0.13 at most.", "notes": ["The full, ordered layer is an idealised ending."], "adsorption_energy_eV": {"r²SCAN+rVV10": -1.24, "rev-vdW-DF2": -0.96, "vdW-DF2": -1.03}, "log10_of_the_desorption_rate_per_s": {"about": "Only an estimate, which takes the binding energy for the barrier. Its prefactor of 1e16 per second is assumed, and could be off by two or three powers of ten. Each 0.1 eV of error in the energy is about another, and r²SCAN+rVV10 mostly binds too strongly, so the true rate is probably higher, and may lie outside the range. A reaction may come first.", "150 °C": {"r²SCAN+rVV10": 1, "range_over_the_functionals": [1, 5]}, "300 °C": {"r²SCAN+rVV10": 5, "range_over_the_functionals": [5, 8]}}, "in_r²SCAN+rVV10": {"geometry": {"about": "A bond here is a distance within 0.4 Å of the sum of two covalent radii, or 0.3 Å with H.", "binding": "No atom of it is within bonding distance of the surface. It accepts 6 hydrogen bonds.", "hydrogen_bonds_ang": [{"surface N–H···Br": 2.65}, {"surface N–H···Br": 2.67}, {"surface N–H···Br": 2.67}, {"surface N–H···Br": 2.68}, {"surface N–H···Br": 2.7}, {"surface N–H···Br": 2.71}], "height_of_its_lowest_Br_over_the_outermost_N_ang": 3.24, "its_most_changed_bonds_free_and_adsorbed_ang": {"Br–Ti": [[2.32, 2.416], [2.32, 2.409], [2.321, 2.409], [2.321, 2.343]]}, "largest_move_in_the_slab_but_for_H_ang": {"N": 0.02}, "shortest_distance_to_its_periodic_images_ang": 7.22}, "parts_of_the_energy_eV": {"straining_the_slab": 0.05, "straining_the_adsorbate": 0.19, "joining_the_two_in_those_shapes": -1.48}, "rVV10's_term_within_the_whole_eV": -0.4, "bader_charges_e": {"net_on_the_adsorbate's_atoms": -0.59, "at_its_closest_bonds_before_and_after": {"surface H (which had bonds to 1 N)": [0.35, 0.4], "adsorbate Br (which had bonds to 1 Ti)": [-0.47, -0.61]}}, "dipole_of_the_free_adsorbate_debye": 0.0, "work_function_clean_and_covered_eV": [2.49, 4.99], "moments_muB": {"free_adsorbate": 0.0, "clean_slab": 0.0, "slab_with_the_adsorbate": 0.71, "of_which_on_the_adsorbate_by_hirshfeld": 0.71}, "vibrations": {"about": "Harmonic and unscaled. The slab is fixed. Modes against the surface are rough, and those under 100 cm⁻¹ aren't listed.", "free_per_cm": [396, 395, 395, 232], "adsorbed_per_cm": [375, 323, 313, 184], "change_of_zero_point_energy_on_adsorption_eV": -0.01}, "other_relaxed_structures": [{"binding": "No atom of it is within bonding distance of the surface. It accepts 3 hydrogen bonds.", "spin": "Unlike the main structure, this one was calculated without spin, and wasn't tested for a magnetic state."}, {"binding": "Its Ti is bonded to 2 N of the surface. It accepts 8 hydrogen bonds.", "closest_bonds": ["adsorbate Ti (which had bonds to 4 Br) to surface N (which had bonds to 1 H and 3 Ti), 2.18 Å", "adsorbate Ti (which had bonds to 4 Br) to surface N (which had bonds to 1 H and 3 Ti), 2.18 Å"], "spin": "Unlike the main structure, this one was calculated without spin, and wasn't tested for a magnetic state.", "energy_from_the_same_zero_eV": -0.81}], "structure": {"about": "In Å, from the slab's nearest atom, with z along the outward normal.", "cell_ang": [[10.347, 0.0, 0.0], [-5.174, 8.961, 0.0], [0.0, 0.0, 31.0]], "adsorbate": ["Ti 2.48 -1.42 3.13", "Br 3.63 0.51 2.25", "Br 0.24 -1.42 2.22", "Br 3.63 -3.35 2.25", "Br 2.32 -1.42 5.46"], "nearest_atoms_of_the_slab": ["H 0.00 0.00 0.00", "H 0.00 -2.87 0.00", "H 2.58 1.48 0.00", "H 2.57 -4.35 0.00", "H 5.06 -2.92 0.00", "H 5.06 0.05 0.00", "H 2.54 -1.44 -0.01", "N -0.03 0.07 -1.02", "N -0.03 -2.92 -1.02", "N 2.55 1.55 -1.02", "N 2.55 -4.41 -1.02", "H -2.62 -1.44 0.01", "N 5.13 -2.92 -1.02", "N 5.13 0.06 -1.02", "H 5.13 3.04 0.01", "H 5.13 -5.91 0.01"]}}, "as_the_other_functionals_relaxed_it": {"rev-vdW-DF2": {"lattice_longer_by_percent": 0.1, "binding": "No atom of it is within bonding distance of the surface. It accepts 3 hydrogen bonds.", "distance_from_its_Br_to_H_ang": 2.75}, "vdW-DF2": {"lattice_longer_by_percent": 2.5, "binding": "No atom of it is within bonding distance of the surface, and it has no ordinary hydrogen bond.", "distance_from_its_Br_to_H_ang": 2.83}}, "orbital_levels_from_the_vacuum_eV": {"about": "An empty level within 1.2 eV of the vacuum is left out.", "r²SCAN+rVV10": {"free_adsorbate": {"highest_filled": -7.85, "lowest_empty": -4.44}}}, "runs_below": "They are those on the slab with its adsorbate, and any that ran out of memory. The references' had like inputs, and are left out with their warnings. The first steps were stopped after six on purpose, which the DFT code can call a failure.", "run_times": ["relaxations with a learned potential, and not DFT (125 atoms): 17 s on one shared H100.", "search for poses with the learned potential PET-MAD-S 1.6.0 and D3 (125 atoms): 621 s on 16 vCPUs (Intel Xeon).", "r²SCAN+rVV10 first steps from several poses in the DFT code, 3 runs (125 atoms): 647 to 669 s each on 8 vCPUs (AMD EPYC, Intel Xeon).", "r²SCAN+rVV10 relaxation, 3 runs (125 atoms): 139 to 631 s each on 8 vCPUs (Intel Xeon).", "r²SCAN+rVV10 forces at displaced structures, for vibrations, in the DFT code (125 atoms): 9,275 s on 8 vCPUs (Intel Xeon).", "r²SCAN+rVV10 single point (125 atoms): 1,537 s on 16 vCPUs (AMD EPYC).", "run in the DFT code that needed more memory: 887 s on 16 vCPUs (AMD EPYC).", "r²SCAN+rVV10 single point (125 atoms): 592 s on 32 vCPUs (Intel Xeon).", "r²SCAN+rVV10 single point, 4 runs (125 atoms): 486 to 1,403 s each on 8 vCPUs (AMD EPYC, Intel Xeon).", "run in the DFT code that needed more memory, 3 runs: 203 to 683 s each on 8 vCPUs (AMD EPYC, Intel Xeon).", "rev-vdW-DF2 relaxation (125 atoms): 262 s on 8 vCPUs (AMD EPYC).", "rev-vdW-DF2 single point (125 atoms): 394 s on 16 vCPUs (AMD EPYC).", "vdW-DF2 relaxation (125 atoms): 247 s on 16 vCPUs (AMD EPYC).", "vdW-DF2 single point (125 atoms): 462 s on 16 vCPUs (AMD EPYC).", "r²SCAN+rVV10 forces at displaced structures, for vibrations, in the DFT code (125 atoms): 2,505 s on 16 vCPUs (AMD EPYC)."]}